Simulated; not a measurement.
{"formula": "Pu2ICl3", "space_group": "C2/m", "property": "orbital make-up of the electronic states", "method": {"name": "r²SCAN+U (U = 1 eV on Pu), with Löwdin's projections of the states", "program": "dft", "known_error": "We haven't tested it with a U on an f shell, and without a U another choice of orbitals often changes a share by 10 to 60% of itself, and typically moves a centre by 0.1 eV, or by 0.3 for an early metal's d and 0.7 for a metal's p."}, "notes": ["The DFT code projects the states on free atoms' orbitals, made orthogonal by Löwdin's method, and our own script averages over energy, so counts and shares are approximate.", "A shell's centre is the mean energy of the middle 80% of its filled states, over all its element's atoms, and its marks are the means around their 10% and 90% points. Its count includes its share of the bonds, so a formally empty shell has one too.", "Energies are from the valence-band top, and states are counted down to −12 eV, or −17 for Pu 6d, I 5p and Cl 3p. A shell may have gaps between its marks, so its centre is a mean and needn't be a level. Weight in a distant band can pull a mark far out, and the centre too.", "The U lowers the filled states of the shell that it acts on and raises the empty ones, so these figures depend on its size.", "In reality the 5f states of Pu are much changed by spin–orbit coupling and by correlation, which are left out, so their figures are only a rough guide.", "The shares of the highest filled and the lowest empty state are means over any states that are degenerate with them. Those within 0.3 eV can differ, since a flatter band nearby can outweigh that state.", "The rest of the states lies in shells that aren't named, such as most elements' outer s, or in no orbital, as between the atoms. Most metals' empty p shells aren't projected on, so their neighbours' counts and shares take in part of that weight.", "The d shell of Pu is wide enough to take in part of the neighbours' states, so its weight in the filled states can be too high.", "These states are calculated without spin–orbit coupling, which would split I 5p.", "The remaining notes are on the crystal's structure and ground state.", "In our tests, r²SCAN+U put plutonium's dihalides, Pu₂Cl₅ and Pu₂Br₅ 40 to 110 meV per atom below mixtures of the metal and the trihalide. That is doubtful, since a study of the phase diagram of Pu and PuCl₃ found no lower chloride (Los Alamos report LADC-5728).", "The ground state's two gaps alone don't show whether spin–orbit coupling has inverted the bands.", "With spin–orbit coupling a gap in r²SCAN+U is usually too narrow, unless the bands are inverted, so it needn't be nearer the real one than the gap without.", "r²SCAN+U can choose the wrong magnetic order, or give one to a crystal that really has none."], "caution": "The crystal's structure or ground state is in some doubt; see the notes after the results.", "values": {"filled_shells": {"Pu 6d": {"electrons_per_atom": 1.1, "centre_eV": null, "lower_mark_eV": null, "upper_mark_eV": -2.9}, "Pu 5f": {"electrons_per_atom": 6.0, "centre_eV": -0.59, "lower_mark_eV": -1.3, "upper_mark_eV": -0.2}, "I 5p": {"electrons_per_atom": 5.2, "centre_eV": -4.71, "lower_mark_eV": -5.8, "upper_mark_eV": -4.2}, "Cl 3p": {"electrons_per_atom": 5.3, "centre_eV": -5.86, "lower_mark_eV": -6.6, "upper_mark_eV": -5.1}}, "shares_within_0.3_eV_of_the_valence_band_top_percent": {"Pu 5f": 96, "Pu 6d": 2, "Cl 3p": 1, "I 5p": 1, "the rest": 1}, "shares_within_0.3_eV_of_the_conduction_band_bottom_percent": {"Pu 6d": 68, "Pu 5f": 12, "Cl 3p": 6, "I 5p": 1, "the rest": 13}, "shares_of_the_highest_filled_state_percent": {"Pu 5f": 94, "Cl 3p": 4, "I 5p": 1}, "shares_of_the_lowest_empty_state_percent": {"Pu 6d": 72, "Pu 5f": 10, "Cl 3p": 5, "I 5p": 1, "the rest": 12}, "other_spins_edge_below_the_valence_band_top_eV": 4.0, "other_spins_edge_above_the_conduction_band_bottom_eV": 0.87, "top_and_bottom_have_opposite_spins": false}, "structure": {"cell": {"a": 18.074, "b": 4.476, "c": 14.282, "beta": 126.11}, "sites": [["Pu", "4i", 0.1227, 0, 0.4417], ["Pu", "4i", 0.363, 0, 0.1431], ["I", "4i", 0.1025, 0, 0.6697], ["Cl", "4i", 0.1652, 0, 0.0005], ["Cl", "4i", 0.2681, 0, 0.4133], ["Cl", "4i", 0.4432, 0, 0.7219]], "relaxed_in": "r²SCAN+U (U = 1 eV on Pu)", "starting_structure": "a calculated one from the Alexandria database"}, "ground_state": {"method": "r²SCAN+U", "program": "dft", "energy_above_hull_meV_per_atom": 32, "magnetic_order": "ferromagnetic"}, "notes_on_the_results": {"notes": ["Part of Pu 6d lies far down, among the s bands, which pull its lower mark down to −9.9 eV, and can pull its centre too, which comes out at −5.83 eV, so neither is given as a value.", "The remaining notes are on the crystal's structure and ground state.", "The lowest calculated mixture of competing phases rests on the fitted energy of Pu, with which that metal's compounds can be off by 1 eV for each of its atoms. Alloys and other metal-rich compounds of Pu are left out in r²SCAN+U, and one of them might lower the mixture.", "The ground state's moments on plutonium are the spins alone, without the orbital moments that spin–orbit coupling brings. The real moments on plutonium, and their order, may be quite different, or they may vanish.", "The electrons with a U may settle in several states, and this is the lowest that a search found in this cell."]}, "run_times": {"this_property": ["r²SCAN+U single point with density of states (12 atoms, 7×7×7 k-mesh, 13×13×13 k-mesh for the density of states, spin-polarised): 4.3 min on 16 vCPUs (AMD EPYC)."]}}